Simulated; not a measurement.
{"formula": "TlBr", "space_group": "Pm-3m", "property": "the optical frequencies, with the atoms that move in each", "method": {"name": "lattice dynamics at Γ, starting from the crystal as relaxed in BLYP", "program": "our DFT code", "run_in": "BLYP", "as_run": ["Our DFT code calculated the vibrations at Γ by perturbation theory in BLYP, for the relaxed crystal."], "by_quantity": ["highest phonon at Γ without LO–TO splitting: BLYP; negative for an imaginary frequency, so the structure is unstable in this method"], "in_general": "The harmonic frequencies at the zone centre of the primitive cell are calculated in the ground state's own method and magnetic order, for a metal or an insulator. They leave out the longitudinal shift, anharmonicity and the rest of the zone, so they can't show that a crystal is stable. Against 15 or more crystals' measurements, r²SCAN's and HSE06's highest frequency was typically 2 or 3% off, more if soft. Our DFT code gives the force constants, or VASP the forces on displaced atoms, from which our own scripts take them. The scripts impose the crystal's symmetry and the acoustic sum rule, and find the modes.", "caveats": ["An imaginary frequency means that in BLYP the crystal would distort along that vibration."]}, "notes": ["Our DFT code calculated the vibrations at Γ by perturbation theory in BLYP, for the relaxed crystal."], "caution": "Some of these results are doubtful; see the notes after them.", "structure": {"cell": {"a": 4.189}, "sites": [["Tl", "1a", 0, 0, 0], ["Br", "1b", 0.5, 0.5, 0.5]], "relaxed_in": "BLYP", "starting_structure": "a measured one from the Crystallography Open Database"}, "values": {"lowest_optical_vibration_at_Γ_in_cm⁻¹": -27, "highest_vibration_at_Γ_without_the_longitudinal_shift_in_cm⁻¹": -27}, "notes_on_the_results": {"notes": ["Optical vibrations at Γ in cm⁻¹: 27i (×3). Its kinetic energy is 72% Br and 28% Tl. In a polar crystal these are the transverse frequencies.", "An imaginary frequency means that in BLYP the crystal would distort along that vibration. Moving the atoms along the vibration at 27i cm⁻¹ would lower the space group to P4mm, R3m or Amm2, or further, depending on how its components are combined.", "With an imaginary vibration, no element's frequency in step with its copies is given, nor the root mean square of all."]}, "run_times": {"this_calculation": ["Our DFT code, BLYP DFPT Γ-point phonons with their ground state (2 atoms, 256 k-points): 3 s on 4 vCPUs (Intel Xeon)."]}}